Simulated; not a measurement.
{"defect": "a vacancy of N", "place": "0.8 Å into the GaN from interface 2, the N face, (000-1), of GaN under Al₂SiO₅", "stack": "Al₂SiO₅ on GaN(0001)", "series": ["the N vacancy in a stack of Al₂SiO₅ on GaN(0001), by its depth at interface 2, the N face, (000-1), of GaN under Al₂SiO₅"], "model": "The clean cell has 275 atoms and is 11.5 × 11.5 Å in the plane. It repeats 13 Å of GaN and 11 Å of amorphous Al₂SiO₅, with no vacuum. The cell is a periodic stack of 13 Å of GaN(0001), at its own r²SCAN lattice in the plane, and 11 Å of amorphous Al₂SiO₅, of about 2.8 g/cm³. The channel's two faces have 14 Ga–O, 7 N–Al, 5 N–Si, 3 N–H and 1 Ga–H bonds. The film has just enough oxygen to close every shell. The learned potentials NEP89 and PET-MAD melted the film and cooled it over about 110 ps, with restraints that kept the faces' chosen bonds, the layers and a small dipole, and kept it from crystallising. It was chosen from several such quenches for a clean gap and a weak field in the channel, in r²SCAN. r²SCAN made and undid 12 defects in it, to let it settle, and relaxed its atoms and its period. A real interface has many local structures, and this is only one model.", "method": "Plane-wave PAW DFT in our DFT code, with waves that fade out about a cutoff of 510 eV and end at 561, the one k-point (¼, ¼, ¼) and 0.01 eV of Gaussian smearing. The meta-GGA r²SCAN and the screened hybrid HSE06 each relaxed all the atoms, at a fixed lattice. The learned potential PET-MAD, which knows no charge, relaxed 80 starts near this site and proposed 24 forms. Rough neutral single points, and then the relaxed states' orbitals, suggested which charges could be stable with the Fermi level between about -0.9 and 4.8 eV on HSE06's scale below. No charge past ±4 was tried, nor past ±2 in a cell that differs from the clean one only by an O atom or an added H. r²SCAN relaxed the likeliest forms, and some that were built by rule, with the charge +3, +2, +1, 0, −1, −2, −3 or −4. In each charge that it held, it also relaxed any new form among the lowest two that another learned potential found from those forms and 32 or more distortions. That search had two rounds, whose starts and forms are counted together, repeats included. The second had more and other distortions, and handed up to twice as many forms to r²SCAN. HSE06 relaxed the lowest of them and further starts, with the charge +3, +2, +1, 0, −1, −2 or −3. Each charge's lowest state was then solved again, in every functional, with a free spin and a search for lower electronic states. A charge counts only if it stays at the defect. Its periodic images are removed by this study's own solution of Komsa and Pasquarello's model, with a Gaussian charge and a fitted dipole between layers of calculated permittivity, lined up at the far atoms. As a check, HSE06 relaxed each state again in a cell of twice the area, without that search. A layer's band edges are calculated apart, in the same functional on a k-mesh, and lined up by the potential at its inner atoms. They are the bulk material's, and lack a thin layer's confinement, though a monolayer's are those of the lone sheet. A crystal's have r²SCAN's shift from spin–orbit coupling, which nothing else has, and a glass's lie in the tails of its bands. No energy has vibrations or temperature.", "known_errors": "Against 10 measured levels of dangling bonds at Si and SiC under SiO₂, HSE06 was 0.58 eV off on average (28% of the gap). That failed our check, as it did no better between like cases than predicting no change. On Si its +1/0 levels were on average 0.31 eV too low (28%), and its 0/−1 levels 0.13 eV too high (12%). On SiC those of a C adatom over a second-layer C, which may not be the measured centre, were 2.01 eV too high (62%). On the hollow site, which was tried afterwards, its +1/0 level was 0.43 eV too low (13%), and its 0/−1 level 0.92 eV too high (28%). Against 46 measured levels of main-group defects in bulk crystals, placed in the middle of such stacks' channels, HSE06 gave a value for 43, and was 0.13 eV off on average (7% of the gap). That missed our marks, but beat predicting no change between like cases. Against 24 measured levels of transition metals placed likewise, HSE06 was 0.18 eV off on average (13% of the gap). That passed our check. Against 9 measured levels in insulators, which are less surely assigned, HSE06 gave a value for 7, and was 0.54 eV off on average (8% of the insulator's calculated gap), mostly too low. That missed our marks, but beat predicting no change between like cases. Against 36 measured valence offsets at insulators, HSE06 was 0.73 eV off on average (36% of their size), mostly too low. That missed our marks, but beat predicting no change between like cases. HSE06's isotropic hyperfine couplings were a median of 22% from 9 measured ones. That missed our marks, but beat predicting no change between like cases. A 4×4 k-mesh moved r²SCAN's formation energies of seven defects by up to 0.03 eV (about 1%) in a stack on Si that is 12 Å wide, and a Si vacancy's by 0.18 eV (about 5%) in one of 11 Å. The search for forms had one round unless the method says two, and it can miss a lower one, above all in a glass. After one round, a harder search put some charge over 0.1 eV lower in r²SCAN in 18 of 70 random defects, by 0.55 eV on average (19% of those formation energies) and up to 1.3. After two, a third round did so in 8 of 50 others, by 0.47 eV on average (23% of those formation energies) and up to 1.0. A state with fewer than two unpaired electrons had our DFT code's light search for lower electronic states, and its standard one lowered none of 180 such states. In 139 defects, VASP's r²SCAN levels on the same structures differed by 0.02 eV on average (0.8% of the first layer's HSE06 gap).", "notes": ["In HSE06 these atoms have left their sites in the clean stack, by up to 1.8 Å: in charge +3, +2, +1 and 0, Si269. The energies and levels of such a charge include that rearrangement.", "A cell of twice the area moves HSE06's energy of charge −3 by +0.21 eV, so the values aren't converged to better than that.", "At a level outside the gap of GaN, one of the two charges would in time give its carrier to those bands. It stays at the defect here, since this thin cell's gap is wider or its own atoms hold it."], "conventions": "Edges, levels and orbitals count from each functional's own valence edge of GaN, where that layer comes nearest to the defect. A formation energy has the Fermi level there, and exchanges atoms with N₂ molecules. Atoms keep their numbers in the clean stack. The near atoms' places count from the defect's centre, with z across the layers. Each is at its periodic image nearest that, so a bond may cross the cell's edge. An IAO charge is an atom's charge in our DFT code's intrinsic atomic orbitals. A distortion includes any shift of whole layers against each other, which so small a cell can exaggerate.", "the_site_in_the_clean_stack_in_HSE06": {"atoms": [{"atom": "N4", "bonds_angstrom": ["Si 1.887", "Ga 1.934", "Ga 2.004", "Ga 2.012"], "bond_angles_degrees": [103.4, 106.0, 106.2, 109.1, 109.4, 121.3], "iao_charge": -0.87}], "distances_between_its_neighbours_angstrom": [3.15, 3.15, 3.15, 3.18, 3.18, 3.33]}, "band_edges_eV": {"HSE06": {"GaN": {"valence": 0.0, "conduction": 3.21}, "amorphous Al₂SiO₅": {"valence": -0.95, "conduction": 4.77}}, "HISS": {"GaN": {"valence": 0.0, "conduction": 4.06}, "amorphous Al₂SiO₅": {"valence": -1.19, "conduction": 5.57}}, "TASK": {"GaN": {"valence": 0.0, "conduction": 3.11}, "amorphous Al₂SiO₅": {"valence": -0.77, "conduction": 5.75}}, "r²SCAN": {"GaN": {"valence": 0.0, "conduction": 2.36}, "amorphous Al₂SiO₅": {"valence": -0.7, "conduction": 3.91}}, "G₀W₀ from HSE06, in the bulk crystal, on HSE06's scale, with no like correction to the defect's levels": {"known_error": "G₀W₀'s edges aren't shown to be better than the hybrids'. It has no vertex terms or vibrations, its gap of Si is 1.41 eV, or 26% over the 1.12 measured at room temperature, and a start from r²SCAN made seven crystals' gaps 6 to 15% narrower.", "GaN": {"valence": -0.8, "conduction": 3.11}}}, "lowest held charges as the Fermi level rises through the gap of GaN": {"HSE06": ["+3", "+1"], "HISS": ["+3", "+1", "0"], "TASK": ["+3", "+1", "−1"], "r²SCAN": ["+3", "+1"]}, "charge_transition_levels": [{"charges": "+3/+2", "eV": {"HSE06": 0.8, "HISS": 1.17, "r²SCAN": 0.19}, "against GaN": {"in the gap": ["HSE06", "HISS", "TASK", "r²SCAN"]}, "in_HSE06": {"both_charges_can_be_the_lowest": false, "from the edges of GaN, eV": {"over_valence": 0.8, "under_conduction": 2.41}, "from the edges of amorphous Al₂SiO₅, eV": {"over_valence": 1.75, "under_conduction": 3.97}, "at the fixed atoms of charge +3": {"vertical_level_eV": 1.94, "relaxation_energy_eV": 1.14}, "at the fixed atoms of charge +2": {"vertical_level_eV": -0.23, "relaxation_energy_eV": 1.03}, "eV in a cell of twice the area": 0.84}}, {"charges": "+3/+1", "eV": {"HSE06": 0.75, "HISS": 1.13, "TASK": 0.22, "r²SCAN": 0.18}, "against GaN": {"in the gap": ["HSE06", "HISS", "TASK", "r²SCAN"]}, "in_HSE06": {"both_charges_can_be_the_lowest": true, "mass_weighted_distortion_angstrom_root_u": 7.9, "note": "The two charges differ in their bonds, so the distortion and any relaxation energy include that rebonding, which may have a barrier.", "from the edges of GaN, eV": {"over_valence": 0.75, "under_conduction": 2.46}, "from the edges of amorphous Al₂SiO₅, eV": {"over_valence": 1.7, "under_conduction": 4.02}, "eV in a cell of twice the area": 0.75}}, {"charges": "+2/+1", "eV": {"HSE06": 0.7, "HISS": 1.08, "TASK": 0.16, "r²SCAN": 0.16}, "against GaN": {"in the gap": ["HSE06", "HISS", "TASK", "r²SCAN"]}, "in_HSE06": {"both_charges_can_be_the_lowest": false, "mass_weighted_distortion_angstrom_root_u": 3.8, "from the edges of GaN, eV": {"over_valence": 0.7, "under_conduction": 2.51}, "from the edges of amorphous Al₂SiO₅, eV": {"over_valence": 1.65, "under_conduction": 4.06}, "at the fixed atoms of charge +2": {"vertical_level_eV": 1.82, "relaxation_energy_eV": 1.12}, "at the fixed atoms of charge +1": {"vertical_level_eV": -0.21, "relaxation_energy_eV": 0.91}, "eV in a cell of twice the area": 0.66}}, {"charges": "+1/0", "eV": {"HSE06": 3.48, "HISS": 3.88, "TASK": 3.05, "r²SCAN": 2.8}, "against GaN": {"over the conduction edge": ["HSE06", "r²SCAN"], "in the gap": ["HISS", "TASK"]}, "in_HSE06": {"both_charges_can_be_the_lowest": false, "from the edges of GaN, eV": {"over_valence": 3.48, "under_conduction": -0.27}, "from the edges of amorphous Al₂SiO₅, eV": {"over_valence": 4.43, "under_conduction": 1.28}, "at the fixed atoms of charge 0": {"vertical_level_eV": 2.74, "relaxation_energy_eV": 0.75}, "eV in a cell of twice the area": 3.53}}, {"charges": "+1/−1", "eV": {"HSE06": 3.41, "HISS": 4.0, "TASK": 3.05, "r²SCAN": 2.77}, "against GaN": {"over the conduction edge": ["HSE06", "r²SCAN"], "in the gap": ["HISS", "TASK"]}, "in_HSE06": {"both_charges_can_be_the_lowest": true, "mass_weighted_distortion_angstrom_root_u": 17.2, "note": "The two charges differ in their bonds, so the distortion and any relaxation energy include that rebonding, which may have a barrier.", "from the edges of GaN, eV": {"over_valence": 3.41, "under_conduction": -0.2}, "from the edges of amorphous Al₂SiO₅, eV": {"over_valence": 4.36, "under_conduction": 1.36}, "eV in a cell of twice the area": 3.46}}, {"charges": "0/−1", "eV": {"HSE06": 3.33, "HISS": 4.12, "TASK": 3.05, "r²SCAN": 2.73}, "against GaN": {"over the conduction edge": ["HSE06", "HISS", "r²SCAN"], "in the gap": ["TASK"]}, "in_HSE06": {"both_charges_can_be_the_lowest": false, "mass_weighted_distortion_angstrom_root_u": 17.8, "note": "The two charges differ in their bonds, so the distortion and any relaxation energy include that rebonding, which may have a barrier.", "from the edges of GaN, eV": {"over_valence": 3.33, "under_conduction": -0.12}, "from the edges of amorphous Al₂SiO₅, eV": {"over_valence": 4.28, "under_conduction": 1.43}, "at the fixed atoms of charge −1": {"vertical_level_eV": 1.88, "relaxation_energy_eV": 1.45}, "eV in a cell of twice the area": 3.39}}, {"charges": "−1/−2", "eV": {"HSE06": 4.21, "HISS": 4.66, "TASK": 3.87, "r²SCAN": 3.49}, "against GaN": {"over the conduction edge": ["HSE06", "HISS", "TASK", "r²SCAN"]}, "in_HSE06": {"both_charges_can_be_the_lowest": true, "mass_weighted_distortion_angstrom_root_u": 3.8, "note": "The two charges differ in their bonds, so the distortion and any relaxation energy include that rebonding, which may have a barrier.", "from the edges of GaN, eV": {"over_valence": 4.21, "under_conduction": -1.0}, "from the edges of amorphous Al₂SiO₅, eV": {"over_valence": 5.16, "under_conduction": 0.55}, "at the fixed atoms of charge −2": {"vertical_level_eV": 3.39, "relaxation_energy_eV": 0.82}, "eV in a cell of twice the area": 4.31}}, {"charges": "−2/−3", "eV": {"HSE06": 4.46, "HISS": 4.92, "TASK": 4.11}, "against GaN": {"over the conduction edge": ["HSE06", "HISS", "TASK"]}, "in_HSE06": {"both_charges_can_be_the_lowest": true, "mass_weighted_distortion_angstrom_root_u": 2.8, "from the edges of GaN, eV": {"over_valence": 4.46, "under_conduction": -1.25}, "from the edges of amorphous Al₂SiO₅, eV": {"over_valence": 5.41, "under_conduction": 0.31}, "at the fixed atoms of charge −3": {"vertical_level_eV": 3.78, "relaxation_energy_eV": 0.68}, "eV in a cell of twice the area": 4.57}}], "U = E(q+1) + E(q−1) − 2E(q), in eV, by q": {"+2": {"HSE06": -0.1, "HISS": -0.09, "TASK": -0.13, "r²SCAN": -0.02}, "+1": {"HSE06": 2.78, "HISS": 2.79, "TASK": 2.89, "r²SCAN": 2.64}, "0": {"HSE06": -0.15, "HISS": 0.24, "TASK": 0.0, "r²SCAN": -0.07}, "−1": {"HSE06": 0.88, "HISS": 0.55, "TASK": 0.82, "r²SCAN": 0.76}, "−2": {"HSE06": 0.24, "HISS": 0.25, "TASK": 0.23}}, "charge_states": [{"charge": "+3", "formation_energy_eV": {"HSE06": -1.73, "HISS": -2.76}, "in_HSE06": {"net_spin_moment_mu_B": 0, "atoms": [{"atom": "Si269", "bonds_angstrom": {"O180": 1.55, "O210": 1.568, "O273": 1.636, "O190": 1.723}, "bond_angles_degrees": [102.7, 104.4, 108.4, 110.3, 110.7, 119.0], "iao_charge": 1.78, "iao_charge_in_the_clean_stack": 1.7}, {"atom": "Ga19", "bonds_angstrom": {"N34": 1.848, "N14": 1.853, "N5": 1.863}, "bond_angles_degrees": [116.3, 117.4, 120.0], "iao_charge": 0.92, "iao_charge_in_the_clean_stack": 0.85}, {"atom": "Ga18", "bonds_angstrom": {"N3": 1.849, "N13": 1.85, "N33": 1.87}, "bond_angles_degrees": [116.3, 117.5, 120.9], "iao_charge": 0.89, "iao_charge_in_the_clean_stack": 0.84}, {"atom": "Ga22", "bonds_angstrom": {"N9": 1.842, "N8": 1.842, "N37": 1.859}, "bond_angles_degrees": [114.0, 116.6, 123.4], "iao_charge": 0.9, "iao_charge_in_the_clean_stack": 0.85}, {"atom": "Al174", "bonds_angstrom": {"O270": 1.653, "O266": 1.787, "O171": 1.871, "O250": 1.96}, "bond_angles_degrees": [82.7, 90.7, 109.5, 118.2, 122.0, 124.2], "iao_charge": 1.38, "iao_charge_in_the_clean_stack": 1.35}, {"atom": "O211", "bonds_angstrom": {"Si215": 1.616, "Al261": 1.729}, "bond_angles_degrees": [125.8], "iao_charge": -0.9, "iao_charge_in_the_clean_stack": -0.88}, {"atom": "Al177", "bonds_angstrom": {"O264": 1.68, "O242": 1.724, "O273": 1.798, "N8": 1.847}, "bond_angles_degrees": [89.2, 99.4, 102.2, 114.6, 124.4, 125.0], "iao_charge": 1.29, "iao_charge_in_the_clean_stack": 1.27}, {"atom": "O190", "bonds_angstrom": {"Si269": 1.723, "Si209": 1.761, "Al208": 1.883}, "bond_angles_degrees": [112.8, 117.9, 122.4], "iao_charge": -0.85, "iao_charge_in_the_clean_stack": -0.88}], "distances_across_the_defect_angstrom": {"Ga19–Ga22": 3.77, "Ga19–Ga18": 3.82, "Ga18–Ga22": 3.9, "Si269–Ga22": 4.5, "Si269–Ga18": 4.69, "Si269–Ga19": 5.36}, "new_bonds_angstrom": {"O190–Si269": 1.72, "O217–Al222": 2.01, "O219–Al232": 2.14, "Al231–O256": 2.09}, "broken_bonds_angstrom": {"Al174–O211": 2.59, "Al177–O190": 2.88, "Al178–O241": 3.16, "O210–Al231": 2.95, "O219–Al222": 2.9, "O239–Si269": 3.36}, "largest_move_of_a_host_atom_angstrom": {"within 5 Å": 1.74, "beyond": 0.79}, "localised_orbitals": [{"eV": 1.73, "spin": "both", "filling": 0.0, "share_on_the_near_atoms": 0.83, "largest_shares": {"Ga19": 0.21, "Ga18": 0.16, "Ga22": 0.15, "N34": 0.04}}, {"eV": 3.84, "spin": "both", "filling": 0.0, "share_on_the_near_atoms": 0.38, "largest_shares": {"Ga18": 0.13, "Ga19": 0.07, "N3": 0.03, "Ga22": 0.03}}, {"eV": 3.98, "spin": "both", "filling": 0.0, "share_on_the_near_atoms": 0.43, "largest_shares": {"Ga19": 0.14, "Ga22": 0.08, "Ga18": 0.04, "N14": 0.03}}], "included_correction_for_periodic_images_eV": 0.89, "near_atoms_angstrom": {"Ga19": [-1.43, 1.52, 1.0], "Ga18": [-0.49, -2.18, 0.95], "Ga22": [2.23, 0.62, 1.01], "O273": [1.8, 0.08, -1.85], "O239": [-1.98, -0.6, -1.97], "N14": [-2.91, 0.73, 0.23], "N5": [-0.76, 3.06, 0.19], "N13": [-2.13, -2.36, 0.13], "N3": [0.93, -3.08, 0.17], "N9": [2.35, 2.22, 0.1], "Si262": [-2.79, 0.72, -1.57], "N34": [-1.22, 1.27, 2.82], "N33": [-0.36, -1.8, 2.78], "O204": [0.66, 2.55, -2.09], "N8": [3.26, -0.77, 0.36], "N37": [1.85, 0.5, 2.82], "Si269": [1.16, -0.64, -3.17], "O268": [-1.98, 2.06, -1.95], "O210": [0.72, -2.1, -2.78], "Al177": [3.43, -0.56, -1.46], "O180": [0.13, 0.29, -3.85], "O242": [4.11, 0.94, -1.96], "O264": [4.0, -2.08, -1.94], "O190": [2.54, -0.87, -4.18], "Si209": [2.98, 0.59, -5.07], "Al208": [2.96, -2.53, -4.96], "Al261": [-2.44, -3.29, -5.43], "O250": [-2.68, -5.12, -5.39], "O211": [-3.87, -2.94, -6.34], "O171": [-4.89, 4.55, -5.13], "Si215": [-4.09, -1.68, -7.32], "O266": [5.51, -4.91, -5.79], "Al174": [-4.36, -5.49, -6.33], "O270": [-4.49, 5.65, -7.92]}}, "change of HSE06's formation energy in a cell of twice the area, eV": -0.1, "higher_forms_without_the_electronic_search": {"r²SCAN": [{"eV_higher": 0.26, "net_spin_moment_mu_B": 0, "new_bonds_angstrom": {"Ga18–O210": 1.92, "Ga19–O210": 1.89, "Ga22–O210": 1.94, "O198–Al246": 2.06, "O204–Si269": 1.68, "O217–Al222": 2.13, "O219–Al232": 2.12, "Al231–O256": 2.05}, "broken_bonds_angstrom": {"O154–Al235": 2.83, "Al174–O211": 2.73, "Al178–O241": 2.77, "O210–Al229": 4.06, "O210–Al231": 3.83, "O210–Si269": 2.86, "O219–Al222": 2.88}}, {"eV_higher": 0.54, "net_spin_moment_mu_B": 0, "new_bonds_angstrom": {"O198–Al246": 2.1, "O219–Al232": 2.15, "Al231–O256": 2.03}, "broken_bonds_angstrom": {"O154–Al235": 2.77, "Al174–O211": 2.69, "Al178–O241": 2.7, "O219–Al222": 2.82}}]}}, {"charge": "+2", "formation_energy_eV": {"HSE06": -0.93, "HISS": -1.59, "r²SCAN": 0.47}, "in_HSE06": {"net_spin_moment_mu_B": 1, "atoms": [{"atom": "Si269", "bonds_angstrom": {"O180": 1.55, "O210": 1.568, "O273": 1.63, "O190": 1.726}, "bond_angles_degrees": [102.9, 104.0, 109.0, 110.3, 110.3, 119.1], "iao_charge": 1.78, "iao_charge_in_the_clean_stack": 1.7}, {"atom": "Ga19", "bonds_angstrom": {"N34": 1.896, "N14": 1.908, "N5": 1.924}, "bond_angles_degrees": [109.7, 110.7, 113.7], "iao_charge": 0.74, "iao_charge_in_the_clean_stack": 0.85}, {"atom": "Ga18", "bonds_angstrom": {"N3": 1.882, "N13": 1.886, "N33": 1.899}, "bond_angles_degrees": [111.3, 114.0, 116.9], "iao_charge": 0.79, "iao_charge_in_the_clean_stack": 0.84}, {"atom": "Ga22", "bonds_angstrom": {"N8": 1.877, "N9": 1.878, "N37": 1.891}, "bond_angles_degrees": [109.6, 111.2, 119.5], "iao_charge": 0.79, "iao_charge_in_the_clean_stack": 0.85}, {"atom": "Al174", "bonds_angstrom": {"O270": 1.656, "O266": 1.788, "O171": 1.875, "O250": 1.96}, "bond_angles_degrees": [82.4, 90.5, 109.6, 117.5, 121.6, 125.0], "iao_charge": 1.38, "iao_charge_in_the_clean_stack": 1.35}, {"atom": "O211", "bonds_angstrom": {"Si215": 1.616, "Al261": 1.734}, "bond_angles_degrees": [125.0], "iao_charge": -0.9, "iao_charge_in_the_clean_stack": -0.88}, {"atom": "Al177", "bonds_angstrom": {"O264": 1.683, "O242": 1.725, "O273": 1.796, "N8": 1.842}, "bond_angles_degrees": [89.0, 99.6, 103.6, 115.0, 123.4, 124.2], "iao_charge": 1.28, "iao_charge_in_the_clean_stack": 1.27}, {"atom": "O190", "bonds_angstrom": {"Si269": 1.726, "Si209": 1.756, "Al208": 1.876}, "bond_angles_degrees": [113.1, 118.5, 121.9], "iao_charge": -0.85, "iao_charge_in_the_clean_stack": -0.88}], "distances_across_the_defect_angstrom": {"Ga19–Ga22": 3.3, "Ga19–Ga18": 3.35, "Ga18–Ga22": 3.51, "Si269–Ga22": 4.39, "Si269–Ga18": 4.58, "Si269–Ga19": 5.13}, "new_bonds_angstrom": {"O190–Si269": 1.73, "O217–Al222": 2.02, "O219–Al232": 2.14, "Al231–O256": 2.18}, "broken_bonds_angstrom": {"Al174–O211": 2.55, "Al177–O190": 2.91, "Al178–O241": 3.17, "O210–Al231": 3.0, "O219–Al222": 2.9, "O239–Si269": 3.38}, "largest_move_of_a_host_atom_angstrom": {"within 5 Å": 1.75, "beyond": 0.79}, "hirshfeld_spins": {"Ga19": 0.24, "Ga18": 0.16, "Ga22": 0.15, "N34": 0.05}, "hyperfine_couplings_MHz": [{"atom": "Ga19", "isotope": "Ga-69", "isotropic": 398.0, "principal_values": [342.7, 343.2, 508.1]}, {"atom": "Ga18", "isotope": "Ga-69", "isotropic": 100.1, "principal_values": [68.6, 68.8, 162.8]}, {"atom": "Ga22", "isotope": "Ga-69", "isotropic": 95.8, "principal_values": [64.0, 64.6, 158.7]}, {"atom": "N34", "isotope": "N-14", "isotropic": 8.0, "principal_values": [5.1, 5.2, 13.6]}], "localised_orbitals": [{"eV": 0.04, "spin": "up", "filling": 1.0, "share_on_the_near_atoms": 0.82, "largest_shares": {"Ga19": 0.21, "Ga18": 0.14, "Ga22": 0.13, "N34": 0.05}}, {"eV": 1.53, "spin": "down", "filling": 0.0, "share_on_the_near_atoms": 0.84, "largest_shares": {"Ga19": 0.22, "Ga18": 0.16, "Ga22": 0.15, "N34": 0.04}}, {"eV": 3.42, "spin": "up", "filling": 0.0, "share_on_the_near_atoms": 0.48, "largest_shares": {"Ga18": 0.17, "Ga22": 0.08, "Ga19": 0.06, "N13": 0.04}}, {"eV": 3.76, "spin": "up", "filling": 0.0, "share_on_the_near_atoms": 0.51, "largest_shares": {"Ga19": 0.15, "Ga18": 0.11, "Ga22": 0.06, "N3": 0.04}}], "included_correction_for_periodic_images_eV": 0.36, "near_atoms_angstrom": {"Ga19": [-1.21, 1.3, 0.93], "Ga18": [-0.43, -1.96, 0.91], "Ga22": [2.01, 0.56, 0.96], "O273": [1.8, 0.08, -1.86], "O239": [-1.99, -0.6, -1.98], "N14": [-2.89, 0.72, 0.24], "N5": [-0.75, 3.02, 0.19], "N13": [-2.12, -2.35, 0.15], "N3": [0.91, -3.05, 0.18], "N9": [2.34, 2.21, 0.12], "Si262": [-2.79, 0.72, -1.55], "N34": [-1.22, 1.26, 2.83], "N8": [3.22, -0.75, 0.38], "N33": [-0.36, -1.8, 2.8], "O204": [0.66, 2.55, -2.11], "N37": [1.85, 0.5, 2.84], "Si269": [1.17, -0.65, -3.17], "O268": [-1.98, 2.05, -1.96], "O210": [0.75, -2.11, -2.79], "Al177": [3.43, -0.56, -1.44], "O180": [0.14, -3.86], "O242": [4.12, 0.94, -1.94], "O264": [3.99, -2.07, -1.93], "O190": [2.54, -0.87, -4.19], "Si209": [2.99, 0.59, -5.07], "Al208": [2.96, -2.53, -4.95], "Al261": [-2.44, -3.29, -5.43], "O250": [-2.67, -5.13, -5.4], "O211": [-3.87, -2.97, -6.37], "O171": [-4.88, 4.56, -5.13], "Si215": [-4.08, -1.69, -7.32], "O266": [5.51, -4.91, -5.78], "Al174": [-4.36, -5.47, -6.33], "O270": [-4.5, 5.66, -7.92]}}, "change of HSE06's formation energy in a cell of twice the area, eV": -0.06, "higher_forms_without_the_electronic_search": {"r²SCAN": [{"eV_higher": 0.51, "net_spin_moment_mu_B": 1, "new_bonds_angstrom": {"O217–Al222": 2.15, "O219–Al232": 2.17, "Al231–O256": 2.1}, "broken_bonds_angstrom": {"Al174–O211": 2.57, "Al178–O241": 2.75, "O219–Al222": 2.83}}, {"eV_higher": 0.62, "net_spin_moment_mu_B": 1, "new_bonds_angstrom": {"O204–Si269": 1.89, "O217–Al222": 2.14, "O219–Al232": 2.18, "Al231–O256": 2.15}, "broken_bonds_angstrom": {"Al174–O211": 2.52, "Al178–O241": 2.8, "O219–Al222": 2.81}}]}}, {"charge": "+1", "formation_energy_eV": {"HSE06": -0.22, "HISS": -0.51, "r²SCAN": 0.63}, "in_HSE06": {"net_spin_moment_mu_B": 0, "atoms": [{"atom": "Si269", "bonds_angstrom": {"O180": 1.551, "O210": 1.567, "O273": 1.626, "O190": 1.726}, "bond_angles_degrees": [103.3, 103.7, 109.3, 110.0, 110.3, 119.0], "iao_charge": 1.78, "iao_charge_in_the_clean_stack": 1.7}, {"atom": "Ga19", "bonds_angstrom": {"N34": 1.946, "N14": 1.962, "N5": 1.99}, "bond_angles_degrees": [102.8, 105.2, 107.5], "iao_charge": 0.62, "iao_charge_in_the_clean_stack": 0.85}, {"atom": "Ga18", "bonds_angstrom": {"N3": 1.933, "N33": 1.942, "N13": 1.945}, "bond_angles_degrees": [104.5, 109.0, 110.1], "iao_charge": 0.68, "iao_charge_in_the_clean_stack": 0.84}, {"atom": "Ga22", "bonds_angstrom": {"N8": 1.926, "N9": 1.934, "N37": 1.937}, "bond_angles_degrees": [104.2, 104.5, 113.2], "iao_charge": 0.69, "iao_charge_in_the_clean_stack": 0.85}, {"atom": "Al174", "bonds_angstrom": {"O270": 1.66, "O266": 1.79, "O171": 1.885, "O250": 1.961}, "bond_angles_degrees": [82.0, 90.1, 109.6, 116.2, 121.5, 126.0], "iao_charge": 1.37, "iao_charge_in_the_clean_stack": 1.35}, {"atom": "O211", "bonds_angstrom": {"Si215": 1.617, "Al261": 1.74}, "bond_angles_degrees": [123.2], "iao_charge": -0.9, "iao_charge_in_the_clean_stack": -0.88}, {"atom": "Al177", "bonds_angstrom": {"O264": 1.687, "O242": 1.728, "O273": 1.794, "N8": 1.836}, "bond_angles_degrees": [88.7, 100.0, 104.9, 115.4, 122.3, 123.3], "iao_charge": 1.27, "iao_charge_in_the_clean_stack": 1.27}, {"atom": "O190", "bonds_angstrom": {"Si269": 1.726, "Si209": 1.752, "Al208": 1.869}, "bond_angles_degrees": [113.4, 119.0, 121.4], "iao_charge": -0.85, "iao_charge_in_the_clean_stack": -0.88}], "distances_across_the_defect_angstrom": {"Ga19–Ga22": 2.91, "Ga19–Ga18": 2.94, "Ga18–Ga22": 3.09, "Si269–Ga22": 4.3, "Si269–Ga18": 4.47, "Si269–Ga19": 4.98}, "new_bonds_angstrom": {"O190–Si269": 1.73, "O217–Al222": 2.02, "O219–Al232": 2.15}, "broken_bonds_angstrom": {"Al174–O211": 2.47, "Al177–O190": 2.95, "Al178–O241": 3.16, "O210–Al231": 3.04, "O219–Al222": 2.89, "O239–Si269": 3.4}, "largest_move_of_a_host_atom_angstrom": {"within 5 Å": 1.77, "beyond": 0.8}, "localised_orbitals": [{"eV": 0.04, "spin": "both", "filling": 1.0, "share_on_the_near_atoms": 0.76, "largest_shares": {"Ga19": 0.17, "Ga18": 0.13, "Ga22": 0.12, "N37": 0.06}}, {"eV": 3.74, "spin": "both", "filling": 0.0, "share_on_the_near_atoms": 0.43, "largest_shares": {"Ga18": 0.13, "Ga22": 0.09, "Ga19": 0.06, "N13": 0.03}}, {"eV": 4.27, "spin": "both", "filling": 0.0, "share_on_the_near_atoms": 0.63, "largest_shares": {"Ga19": 0.17, "Ga22": 0.15, "Ga18": 0.08, "N8": 0.05}}], "included_correction_for_periodic_images_eV": 0.06, "near_atoms_angstrom": {"Ga19": [-1.05, 1.14, 0.89], "Ga18": [-0.37, -1.73, 0.88], "Ga22": [1.78, 0.49, 0.92], "O273": [1.81, 0.08, -1.87], "O239": [-2.0, -0.61, -1.98], "N14": [-2.86, 0.72, 0.25], "N5": [-0.75, 2.98, 0.21], "N13": [-2.09, -2.32, 0.2], "N3": [0.9, -3.02, 0.2], "N9": [2.32, 2.18, 0.14], "Si262": [-2.79, 0.71, -1.53], "N8": [3.18, -0.73, 0.41], "N34": [-1.21, 1.25, 2.83], "N33": [-0.36, -1.8, 2.82], "O204": [0.65, 2.55, -2.11], "N37": [1.84, 0.5, 2.85], "Si269": [1.18, -0.66, -3.18], "O268": [-1.98, 2.04, -1.97], "O210": [0.77, -2.12, -2.8], "Al177": [3.42, -0.56, -1.41], "O180": [0.14, 0.26, -3.87], "O242": [4.11, 0.94, -1.92], "O264": [3.97, -2.06, -1.92], "O190": [2.55, -0.87, -4.21], "Si209": [3.0, 0.58, -5.08], "Al208": [2.96, -2.54, -4.95], "Al261": [-2.44, -3.29, -5.46], "O250": [-2.66, -5.13, -5.4], "O211": [-3.87, -3.02, -6.42], "O171": [-4.88, 4.57, -5.14], "Si215": [-4.09, -1.71, -7.33], "O266": [5.5, -4.9, -5.77], "Al174": [-4.36, -5.44, -6.33], "O270": [-4.51, 5.66, -7.92]}}, "change of HSE06's formation energy in a cell of twice the area, eV": -0.1, "higher_forms_without_the_electronic_search": {"r²SCAN": [{"eV_higher": 0.47, "net_spin_moment_mu_B": 0, "new_bonds_angstrom": {"O217–Al222": 2.16, "O219–Al232": 2.18, "Al231–O256": 2.17}, "broken_bonds_angstrom": {"Al174–O211": 2.54, "Al178–O241": 2.74, "O219–Al222": 2.82}}, {"eV_higher": 0.53, "net_spin_moment_mu_B": 0, "new_bonds_angstrom": {"O204–Si269": 1.88, "O217–Al222": 2.15, "O219–Al232": 2.19}, "broken_bonds_angstrom": {"Al174–O211": 2.47, "Al178–O241": 2.79, "O219–Al222": 2.8}}]}}, {"charge": "0", "formation_energy_eV": {"HSE06": 3.26, "HISS": 3.37, "r²SCAN": 3.43}, "in_HSE06": {"net_spin_moment_mu_B": 1, "atoms": [{"atom": "Si269", "bonds_angstrom": {"O180": 1.553, "O210": 1.566, "O273": 1.624, "O190": 1.73}, "bond_angles_degrees": [103.8, 104.0, 109.1, 109.6, 109.9, 119.2], "iao_charge": 1.78, "iao_charge_in_the_clean_stack": 1.7}, {"atom": "Ga19", "bonds_angstrom": {"N34": 1.984, "N14": 2.038, "N5": 2.065, "Ga22": 2.653, "Ga18": 2.828}, "iao_charge": 0.53, "iao_charge_in_the_clean_stack": 0.85}, {"atom": "Ga18", "bonds_angstrom": {"N13": 1.967, "N3": 1.969, "N33": 1.993, "Ga19": 2.828}, "bond_angles_degrees": [93.2, 100.8, 104.4, 105.3, 109.3, 141.3], "iao_charge": 0.54, "iao_charge_in_the_clean_stack": 0.84}, {"atom": "Ga22", "bonds_angstrom": {"N9": 1.959, "N37": 1.973, "N8": 1.979, "Ga19": 2.653}, "bond_angles_degrees": [95.8, 99.0, 100.2, 101.7, 114.7, 145.3], "iao_charge": 0.6, "iao_charge_in_the_clean_stack": 0.85}, {"atom": "Al174", "bonds_angstrom": {"O270": 1.663, "O266": 1.784, "O171": 1.883, "O250": 1.965}, "bond_angles_degrees": [81.6, 90.9, 109.0, 115.1, 122.2, 126.0], "iao_charge": 1.37, "iao_charge_in_the_clean_stack": 1.35}, {"atom": "O211", "bonds_angstrom": {"Si215": 1.615, "Al261": 1.741}, "bond_angles_degrees": [122.6], "iao_charge": -0.9, "iao_charge_in_the_clean_stack": -0.88}, {"atom": "Al177", "bonds_angstrom": {"O264": 1.696, "O242": 1.73, "O273": 1.79, "N8": 1.836}, "bond_angles_degrees": [88.6, 100.7, 105.8, 115.9, 121.4, 122.5], "iao_charge": 1.27, "iao_charge_in_the_clean_stack": 1.27}, {"atom": "O190", "bonds_angstrom": {"Si269": 1.73, "Si209": 1.744, "Al208": 1.874}, "bond_angles_degrees": [113.8, 117.9, 122.1], "iao_charge": -0.85, "iao_charge_in_the_clean_stack": -0.88}], "distances_across_the_defect_angstrom": {"Ga19–Ga22": 2.65, "Ga19–Ga18": 2.83, "Ga18–Ga22": 3.13, "Si269–Ga22": 4.32, "Si269–Ga18": 4.48, "Si269–Ga19": 4.88}, "new_bonds_angstrom": {"Ga18–Ga19": 2.83, "Ga19–Ga22": 2.65, "O190–Si269": 1.73, "O217–Al222": 2.04, "O219–Al232": 2.14}, "broken_bonds_angstrom": {"Al174–O211": 2.44, "Al177–O190": 3.0, "Al178–O241": 3.18, "O210–Al231": 3.1, "O219–Al222": 2.9, "O239–Si269": 3.42, "O274–Si275": 2.38}, "largest_move_of_a_host_atom_angstrom": {"within 5 Å": 1.77, "beyond": 0.82}, "hirshfeld_spins": {"Ga18": 0.25, "Ga22": 0.14, "Ga19": 0.12, "N13": 0.05}, "hyperfine_couplings_MHz": [{"atom": "Ga18", "isotope": "Ga-69", "isotropic": 2210.9, "principal_values": [2150.0, 2154.1, 2328.6]}, {"atom": "Ga22", "isotope": "Ga-69", "isotropic": 968.5, "principal_values": [931.2, 935.6, 1038.5]}, {"atom": "Ga19", "isotope": "Ga-69", "isotropic": 0.0, "principal_values": [-36.0, -23.8, 59.9]}, {"atom": "N13", "isotope": "N-14", "isotropic": 37.7, "principal_values": [35.3, 35.5, 42.3]}], "localised_orbitals": [{"eV": 0.13, "spin": "up", "filling": 1.0, "share_on_the_near_atoms": 0.64, "largest_shares": {"Ga19": 0.15, "Ga22": 0.1, "Ga18": 0.1, "N37": 0.07}}, {"eV": 0.43, "spin": "down", "filling": 1.0, "share_on_the_near_atoms": 0.72, "largest_shares": {"Ga19": 0.2, "Ga22": 0.13, "Ga18": 0.11, "N37": 0.06}}, {"eV": 3.1, "spin": "up", "filling": 1.0, "share_on_the_near_atoms": 0.76, "largest_shares": {"Ga18": 0.24, "Ga22": 0.14, "Ga19": 0.12, "N13": 0.05}}, {"eV": 4.38, "spin": "down", "filling": 0.0, "share_on_the_near_atoms": 0.38, "largest_shares": {"Ga18": 0.12, "Ga22": 0.07, "Ga19": 0.06, "N13": 0.03}}, {"eV": 4.92, "spin": "up", "filling": 0.0, "share_on_the_near_atoms": 0.48, "largest_shares": {"Ga19": 0.12, "Ga22": 0.11, "Ga18": 0.07, "N14": 0.04}}, {"eV": 5.03, "spin": "down", "filling": 0.0, "share_on_the_near_atoms": 0.46, "largest_shares": {"Ga22": 0.12, "Ga19": 0.11, "Ga18": 0.06, "N14": 0.04}}], "included_correction_for_periodic_images_eV": -0.01, "near_atoms_angstrom": {"Ga19": [-0.9, 1.07, 0.88], "Ga18": [-0.42, -1.71, 0.86], "Ga22": [1.71, 0.59, 0.92], "O273": [1.81, 0.11, -1.89], "O239": [-2.0, -0.62, -1.98], "N14": [-2.81, 0.73, 0.27], "N5": [-0.75, 3.02, 0.19], "N3": [0.89, -3.04, 0.22], "N13": [-2.15, -2.38, 0.22], "Si262": [-2.76, 0.71, -1.51], "N8": [3.13, -0.69, 0.43], "N9": [2.38, 2.25, 0.12], "N34": [-1.19, 1.23, 2.83], "N33": [-0.35, -1.83, 2.85], "O204": [0.67, 2.58, -2.11], "O268": [-1.95, 2.04, -1.98], "Si269": [1.19, -0.65, -3.18], "N37": [1.86, 0.49, 2.88], "O210": [0.8, -2.12, -2.79], "Al177": [3.4, -0.54, -1.38], "O180": [0.14, 0.25, -3.88], "O242": [4.13, 0.93, -1.91], "O264": [3.94, -2.06, -1.9], "O190": [2.55, -0.85, -4.24], "Si209": [3.0, 0.59, -5.1], "Al208": [2.96, -2.51, -5.02], "Al261": [-2.47, -3.29, -5.47], "O250": [-2.67, -5.12, -5.41], "O211": [-3.89, -3.03, -6.45], "O171": [-4.88, 4.58, -5.15], "Si215": [-4.1, -1.71, -7.34], "O266": [5.5, -4.88, -5.78], "Al174": [-4.37, -5.43, -6.33], "O270": [-4.51, 5.65, -7.92]}}, "change of HSE06's formation energy in a cell of twice the area, eV": -0.06, "higher_forms_without_the_electronic_search": {"r²SCAN": [{"eV_higher": 0.26, "net_spin_moment_mu_B": 1}, {"eV_higher": 0.52, "net_spin_moment_mu_B": 1, "new_bonds_angstrom": {"Ga19–Ga22": 2.65}, "broken_bonds_angstrom": {"Al223–O233": 2.62}}, {"eV_higher": 0.64, "net_spin_moment_mu_B": 1, "new_bonds_angstrom": {"Ga18–Ga19": 2.78, "Ga19–Ga22": 2.69, "O204–Si269": 1.89, "O217–Al222": 2.18, "O219–Al232": 2.23}, "broken_bonds_angstrom": {"Al178–O241": 2.78, "O219–Al222": 2.77}}]}}, {"charge": "−1", "formation_energy_eV": {"HSE06": 6.59, "HISS": 7.49, "r²SCAN": 6.16}, "in_HSE06": {"net_spin_moment_mu_B": 0, "atoms": [{"atom": "Si269", "bonds_angstrom": {"O180": 1.599, "O273": 1.688, "O210": 1.69, "Ga19": 2.694}, "bond_angles_degrees": [95.0, 102.4, 103.6, 103.8, 105.7, 138.3], "iao_charge": 1.3, "iao_charge_in_the_clean_stack": 1.7}, {"atom": "Ga19", "bonds_angstrom": {"N14": 2.001, "N5": 2.018, "N34": 2.239, "Si269": 2.694}, "bond_angles_degrees": [93.5, 94.3, 100.6, 100.8, 103.6, 156.1], "iao_charge": 0.44, "iao_charge_in_the_clean_stack": 0.85}, {"atom": "Ga18", "bonds_angstrom": {"N3": 1.94, "N33": 1.956, "N13": 2.0}, "bond_angles_degrees": [101.8, 106.3, 106.8], "iao_charge": 0.6, "iao_charge_in_the_clean_stack": 0.84}, {"atom": "Ga22", "bonds_angstrom": {"N8": 1.923, "N37": 1.987, "N9": 2.006}, "bond_angles_degrees": [104.6, 105.0, 110.0], "iao_charge": 0.63, "iao_charge_in_the_clean_stack": 0.85}], "distances_across_the_defect_angstrom": {"Si269–Ga19": 2.69, "Ga18–Ga22": 2.87, "Ga19–Ga18": 2.89, "Ga19–Ga22": 2.9, "Si269–Ga22": 3.29, "Si269–Ga18": 3.36}, "new_bonds_angstrom": {"Ga19–Si269": 2.69}, "largest_move_of_a_host_atom_angstrom": {"within 5 Å": 0.49, "beyond": 0.14}, "localised_orbitals": [{"eV": 2.22, "spin": "both", "filling": 1.0, "share_on_the_near_atoms": 0.78, "largest_shares": {"Si269": 0.22, "Ga18": 0.13, "Ga22": 0.11, "Ga19": 0.1}}, {"eV": 4.7, "spin": "both", "filling": 0.0, "share_on_the_near_atoms": 0.34, "largest_shares": {"Ga22": 0.08, "Ga18": 0.08, "Ga19": 0.06, "N9": 0.03}}, {"eV": 5.09, "spin": "both", "filling": 0.0, "share_on_the_near_atoms": 0.47, "largest_shares": {"Ga19": 0.13, "Ga18": 0.07, "Ga22": 0.06, "Si269": 0.05}}, {"eV": 5.21, "spin": "both", "filling": 0.0, "share_on_the_near_atoms": 0.37, "largest_shares": {"Ga22": 0.08, "Ga19": 0.08, "Ga18": 0.06, "N13": 0.03}}], "included_correction_for_periodic_images_eV": 0.1, "near_atoms_angstrom": {"Ga19": [-1.02, 1.04, 0.45], "Si269": [-0.05, 0.1, -1.88], "Ga18": [-0.26, -1.7, 0.95], "Ga22": [1.77, 0.33, 0.86], "O273": [1.63, 0.21, -1.69], "O210": [-0.1, -1.59, -1.75], "N13": [-2.03, -2.29, 0.23], "N14": [-2.98, 0.74, 0.18], "N9": [2.26, 2.16, 0.2], "N5": [-0.8, 3.03, 0.17], "N34": [-1.21, 1.21, 2.67], "O239": [-2.33, -0.54, -2.13], "N8": [3.17, -0.82, 0.21], "N3": [0.9, -3.14, 0.36], "O204": [0.59, 2.57, -2.11], "N37": [1.86, 0.46, 2.84], "N33": [-0.36, -1.84, 2.9], "O180": [-0.23, 0.36, -3.45], "Si262": [-2.99, 0.81, -1.59], "O268": [-2.16, 2.18, -1.99]}}, "change of HSE06's formation energy in a cell of twice the area, eV": 0.0, "higher_forms_without_the_electronic_search": {"HSE06": [{"eV_higher": 0.17, "net_spin_moment_mu_B": 0, "new_bonds_angstrom": {"Al177–O210": 2.08}, "broken_bonds_angstrom": {"O210–Al231": 3.44, "O239–Si269": 2.8}}], "r²SCAN": [{"eV_higher": 0.17, "net_spin_moment_mu_B": 0, "new_bonds_angstrom": {"Al177–O210": 2.1}, "broken_bonds_angstrom": {"O210–Al231": 3.45, "O239–Si269": 2.8}}, {"eV_higher": 0.47, "net_spin_moment_mu_B": 0, "new_bonds_angstrom": {"Ga18–O210": 2.07, "Al220–Si269": 2.65, "Al229–O273": 1.79}, "broken_bonds_angstrom": {"O210–Al229": 2.4, "Al220–O236": 2.64, "Al220–O273": 3.67, "O239–Si269": 3.27}}, {"eV_higher": 0.53, "net_spin_moment_mu_B": 0, "new_bonds_angstrom": {"Ga18–Ga19": 2.63, "Ga19–Ga22": 2.54, "O190–Si269": 1.74, "O217–Al222": 2.05, "O219–Al232": 2.16}, "broken_bonds_angstrom": {"Al177–O190": 3.03, "Al178–O241": 3.16, "O210–Al231": 3.16, "O219–Al222": 2.89, "O239–Si269": 3.43, "O274–Si275": 2.48}}, {"eV_higher": 0.67, "net_spin_moment_mu_B": 0, "new_bonds_angstrom": {"Ga18–O210": 2.04, "Ga19–Ga22": 2.83, "Al229–Si269": 2.43}, "broken_bonds_angstrom": {"O210–Al229": 2.53, "O239–Si269": 3.26}}, {"eV_higher": 1.02, "net_spin_moment_mu_B": 0, "new_bonds_angstrom": {"Ga18–Ga19": 2.67, "Ga19–Ga22": 2.5}, "broken_bonds_angstrom": {"Al223–O233": 2.78}}, {"eV_higher": 1.21, "net_spin_moment_mu_B": 0, "new_bonds_angstrom": {"Ga18–Ga19": 2.57, "Ga19–Ga22": 2.56, "O204–Si269": 1.9}}]}}, {"charge": "−2", "formation_energy_eV": {"HSE06": 10.81, "HISS": 12.15, "r²SCAN": 9.65}, "in_HSE06": {"net_spin_moment_mu_B": 1, "atoms": [{"atom": "Si269", "bonds_angstrom": {"O180": 1.601, "O273": 1.689, "O210": 1.692, "Ga19": 2.55}, "bond_angles_degrees": [97.4, 101.2, 102.0, 102.9, 105.4, 140.5], "iao_charge": 1.29, "iao_charge_in_the_clean_stack": 1.7}, {"atom": "Ga19", "bonds_angstrom": {"N14": 2.128, "N5": 2.154, "Si269": 2.55, "Ga22": 2.634, "Ga18": 2.652}, "iao_charge": 0.24, "iao_charge_in_the_clean_stack": 0.85}, {"atom": "Ga18", "bonds_angstrom": {"N3": 1.969, "N33": 1.977, "N13": 1.99, "Ga19": 2.652}, "bond_angles_degrees": [96.5, 101.7, 103.2, 107.0, 111.5, 135.7], "iao_charge": 0.55, "iao_charge_in_the_clean_stack": 0.84}, {"atom": "Ga22", "bonds_angstrom": {"N8": 1.958, "N9": 1.997, "N37": 2.001, "Ga19": 2.634}, "bond_angles_degrees": [95.6, 104.2, 104.6, 106.1, 109.7, 134.8], "iao_charge": 0.57, "iao_charge_in_the_clean_stack": 0.85}, {"atom": "N34", "bonds_angstrom": {"Ga50": 1.892, "Ga59": 1.893, "Ga49": 1.895}, "bond_angles_degrees": [109.9, 110.4, 110.5], "iao_charge": -0.88, "iao_charge_in_the_clean_stack": -0.86}], "distances_across_the_defect_angstrom": {"Si269–Ga19": 2.55, "Ga19–Ga22": 2.63, "Ga19–Ga18": 2.65, "Ga18–Ga22": 3.07, "Si269–Ga22": 3.34, "Si269–Ga18": 3.39}, "new_bonds_angstrom": {"Ga18–Ga19": 2.65, "Ga19–Ga22": 2.63, "Ga19–Si269": 2.55}, "broken_bonds_angstrom": {"Ga19–N34": 2.48}, "largest_move_of_a_host_atom_angstrom": {"within 5 Å": 0.74, "beyond": 0.19}, "hirshfeld_spins": {"Ga18": 0.17, "Ga22": 0.17, "Ga19": 0.17, "N9": 0.05}, "hyperfine_couplings_MHz": [{"atom": "Ga18", "isotope": "Ga-69", "isotropic": 1567.0, "principal_values": [1519.9, 1526.5, 1654.5]}, {"atom": "Ga22", "isotope": "Ga-69", "isotropic": 1402.3, "principal_values": [1354.5, 1360.8, 1491.5]}, {"atom": "Ga19", "isotope": "Ga-69", "isotropic": -57.8, "principal_values": [-109.4, -96.2, 32.2]}, {"atom": "N9", "isotope": "N-14", "isotropic": 37.4, "principal_values": [35.1, 35.2, 41.8]}], "localised_orbitals": [{"eV": 2.49, "spin": "up", "filling": 1.0, "share_on_the_near_atoms": 0.79, "largest_shares": {"Si269": 0.24, "Ga19": 0.14, "Ga18": 0.09, "Ga22": 0.07}}, {"eV": 2.64, "spin": "down", "filling": 1.0, "share_on_the_near_atoms": 0.78, "largest_shares": {"Si269": 0.23, "Ga19": 0.14, "Ga18": 0.1, "Ga22": 0.09}}, {"eV": 3.73, "spin": "up", "filling": 1.0, "share_on_the_near_atoms": 0.74, "largest_shares": {"Ga18": 0.17, "Ga22": 0.17, "Ga19": 0.16, "N9": 0.06}}, {"eV": 4.9, "spin": "down", "filling": 0.0, "share_on_the_near_atoms": 0.45, "largest_shares": {"Ga18": 0.1, "Ga22": 0.1, "Ga19": 0.09, "N9": 0.03}}], "included_correction_for_periodic_images_eV": 0.41, "near_atoms_angstrom": {"Ga19": [-0.81, 0.85, 0.37], "Si269": [-0.03, 0.06, -1.92], "Ga18": [-0.41, -1.71, 0.94], "Ga22": [1.75, 0.48, 0.87], "O273": [1.64, 0.21, -1.77], "O210": [-0.1, -1.63, -1.86], "N14": [-2.93, 0.71, 0.19], "N5": [-0.79, 2.99, 0.17], "N13": [-2.13, -2.38, 0.19], "N8": [3.11, -0.77, 0.23], "N3": [0.86, -3.1, 0.36], "O239": [-2.36, -0.58, -2.14], "N9": [2.34, 2.26, 0.18], "N34": [-1.22, 1.2, 2.79], "O204": [0.61, 2.59, -2.13], "Ga49": [0.07, -0.04, 3.42], "Si262": [-2.96, 0.78, -1.57], "N37": [1.87, 0.46, 2.87], "N33": [-0.37, -1.86, 2.92], "O180": [-0.25, 0.37, -3.48], "O268": [-2.15, 2.15, -2.01], "Ga59": [-2.94, 0.71, 3.39], "Ga50": [-0.8, 2.95, 3.38]}}, "change of HSE06's formation energy in a cell of twice the area, eV": 0.09}, {"charge": "−3", "formation_energy_eV": {"HSE06": 15.27, "HISS": 17.07}, "in_HSE06": {"net_spin_moment_mu_B": 0, "atoms": [{"atom": "Si269", "bonds_angstrom": {"O180": 1.603, "O273": 1.69, "O210": 1.692, "Ga19": 2.468}, "bond_angles_degrees": [99.2, 99.7, 101.2, 102.4, 105.2, 142.0], "iao_charge": 1.31, "iao_charge_in_the_clean_stack": 1.7}, {"atom": "Ga19", "bonds_angstrom": {"N14": 2.287, "Ga22": 2.452, "Ga18": 2.468, "Si269": 2.468}, "bond_angles_degrees": [81.0, 86.5, 86.8, 95.3, 101.8, 170.8], "iao_charge": 0.03, "iao_charge_in_the_clean_stack": 0.85}, {"atom": "Ga18", "bonds_angstrom": {"N3": 1.998, "N13": 1.998, "N33": 2.014, "Ga19": 2.468}, "bond_angles_degrees": [100.9, 101.6, 102.1, 108.7, 113.6, 130.1], "iao_charge": 0.48, "iao_charge_in_the_clean_stack": 0.84}, {"atom": "Ga22", "bonds_angstrom": {"N8": 1.995, "N9": 2.001, "N37": 2.028, "Ga19": 2.452}, "bond_angles_degrees": [101.8, 103.3, 103.4, 107.3, 112.2, 128.7], "iao_charge": 0.5, "iao_charge_in_the_clean_stack": 0.85}, {"atom": "N5", "bonds_angstrom": {"Si221": 1.738, "Ga16": 1.891, "Ga23": 1.905}, "bond_angles_degrees": [110.1, 111.1, 112.5], "iao_charge": -0.95, "iao_charge_in_the_clean_stack": -0.93}, {"atom": "N34", "bonds_angstrom": {"Ga59": 1.869, "Ga50": 1.869, "Ga49": 1.877}, "bond_angles_degrees": [112.5, 112.7, 112.8], "iao_charge": -0.89, "iao_charge_in_the_clean_stack": -0.86}, {"atom": "Al184", "bonds_angstrom": {"O191": 1.764, "O207": 1.777, "N10": 1.856, "O188": 1.858}, "bond_angles_degrees": [101.3, 102.2, 106.1, 109.5, 112.5, 125.5], "iao_charge": 1.26, "iao_charge_in_the_clean_stack": 1.26}, {"atom": "O251", "bonds_angstrom": {"Si169": 1.685, "Al230": 1.814}, "bond_angles_degrees": [130.9], "iao_charge": -0.91, "iao_charge_in_the_clean_stack": -0.9}], "distances_across_the_defect_angstrom": {"Ga19–Ga22": 2.45, "Ga19–Ga18": 2.47, "Si269–Ga19": 2.47, "Ga18–Ga22": 3.19, "Si269–Ga22": 3.37, "Si269–Ga18": 3.39}, "new_bonds_angstrom": {"Ga18–Ga19": 2.47, "Ga19–Ga22": 2.45, "Ga19–Si269": 2.47}, "broken_bonds_angstrom": {"N5–Ga19": 2.37, "Ga19–N34": 2.65, "Al184–O251": 2.55, "O239–Si269": 2.44}, "largest_move_of_a_host_atom_angstrom": {"within 5 Å": 0.95, "beyond": 0.31}, "localised_orbitals": [{"eV": 2.87, "spin": "both", "filling": 1.0, "share_on_the_near_atoms": 0.79, "largest_shares": {"Si269": 0.24, "Ga19": 0.17, "Ga18": 0.07, "Ga22": 0.07}}, {"eV": 4.07, "spin": "both", "filling": 1.0, "share_on_the_near_atoms": 0.75, "largest_shares": {"Ga19": 0.18, "Ga18": 0.17, "Ga22": 0.16, "N13": 0.05}}], "included_correction_for_periodic_images_eV": 0.95, "near_atoms_angstrom": {"Ga19": [-0.66, 0.68, 0.34], "Si269": [-0.01, 0.02, -1.95], "Ga18": [-0.5, -1.71, 0.93], "Ga22": [1.73, 0.57, 0.88], "O273": [1.67, 0.22, -1.84], "O210": [-0.08, -1.67, -1.96], "N14": [-2.94, 0.7, 0.19], "N5": [-0.79, 3.03, 0.17], "N8": [3.1, -0.73, 0.25], "N3": [0.83, -3.09, 0.36], "O239": [-2.36, -0.6, -2.14], "N13": [-2.19, -2.45, 0.16], "N9": [2.39, 2.32, 0.17], "N34": [-1.22, 1.2, 2.88], "Ga49": [0.08, -0.05, 3.4], "O204": [0.62, 2.61, -2.12], "Si262": [-2.95, 0.77, -1.55], "N37": [1.89, 0.47, 2.9], "N33": [-0.38, -1.88, 2.93], "O180": [-0.26, 0.38, -3.49], "Si221": [-0.83, 3.05, -1.57], "O268": [-2.13, 2.13, -2.01], "Ga23": [0.96, 3.43, 0.79], "Ga59": [-2.95, 0.7, 3.39], "Ga50": [-0.8, 2.95, 3.39], "Ga16": [-2.1, 4.2, 0.88], "O207": [-3.66, -2.84, -2.18], "Si169": [-3.99, -2.49, -3.79], "N10": [-4.36, -4.63, 0.14], "Al184": [-4.33, -4.41, -1.7], "O188": [-3.12, -5.6, -2.45], "O191": [5.42, -4.33, -2.07], "O251": [-4.6, -4.0, -4.2], "Al230": [5.23, -4.73, -3.95]}}, "change of HSE06's formation energy in a cell of twice the area, eV": 0.21}], "to_add_to_HSE06's_formation_energies_eV": {"with N from GaN that is in equilibrium with the element Ga": -1.12}, "charges_tried_and_not_held": {"r²SCAN": {"−3": "an electron lay in the stack's own empty states, wholly or in part", "−4": "an electron lay in the stack's own empty states, wholly or in part"}}, "agreement_of_the_functionals": {"formation_energies_of_one_sign": "4 of 7"}, "run_times": ["r²SCAN relaxation in our DFT code, 34 runs (274 to 275 atoms): 119 to 657 s each on 16 vCPUs (AMD EPYC, AMD EPYC 9755, Intel Xeon, Intel Xeon 6975P-C).", "search of the defect's forms with the learned potential PET-MAD, 2 runs (274 atoms): 477 to 484 s each on 16 vCPUs (AMD EPYC).", "r²SCAN single point with a search for lower states in our DFT code, 7 runs (274 to 275 atoms): 134 to 409 s each on 16 vCPUs (AMD EPYC, Intel Xeon, Intel Xeon 6975P-C).", "r²SCAN rough single points on the proposed forms in our DFT code, 4 runs (274 atoms): 96 to 185 s each on 16 vCPUs (AMD EPYC, Intel Xeon).", "relaxations with a learned potential, and not DFT, 12 runs (274 atoms): 7 to 17 s each on one shared H100.", "HSE06 relaxation in our DFT code, 6 runs (274 to 275 atoms): 426 to 1,525 s each on 16 vCPUs (AMD EPYC, Intel Xeon).", "HSE06 single point with a search for lower states in our DFT code (275 atoms): 43 s on one H200.", "HSE06 relaxation in our DFT code, 3 runs (274 atoms): 543 to 973 s each on 32 vCPUs (AMD EPYC, Intel Xeon).", "HSE06 single point with a search for lower states in our DFT code, 7 runs (274 atoms): 719 to 1,277 s each on 32 vCPUs (AMD EPYC, Intel Xeon).", "HISS single point with a search for lower states in our DFT code, 8 runs (274 to 275 atoms): 53 to 75 s each on one H100.", "TASK single point with a search for lower states in our DFT code, 7 runs (274 atoms): 13 to 19 s each on one H100.", "TASK single point with a search for lower states in our DFT code (275 atoms): 131 s on 16 vCPUs (AMD EPYC).", "HSE06 single point with a search for lower states in our DFT code, 9 runs (274 atoms): 38 to 73 s each on one H100.", "r²SCAN relaxation in our DFT code (275 atoms): 14 s on one H100.", "HSE06 relaxation in our DFT code (550 atoms): 34 s on one H200.", "HSE06 relaxation in our DFT code, 7 runs (549 atoms): 42 to 101 s each on one H100."]}